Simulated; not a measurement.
{"material": "amorphous SiO₂/largely crystalline HfO₂ with an oxide layer of 50% Ce and 50% Cs, at 3.6×10¹⁴ cations/cm²", "family": "thinner and thicker dipole layers between amorphous silica and largely crystalline hafnia", "design": {"dopant": "Ce", "codopant": "Cs", "share": 50, "cations": 4}, "added_cations_1e14_per_cm2": {"Ce": 1.81, "Cs": 1.81}, "method": "Learned potentials made this structure. NEP89 quenched the two films, and PET-MAD relaxed them, and then, with every mass set to 25 u, melted the middle of the stack at 5000 K, held it at 3200 K for 4.5 ps, cooled it to 1400 K in 9 ps and then to 100 K, and relaxed it. r²SCAN at 500 eV (PAW, Γ point, dipole correction) then relaxed it for up to 12 steps, towards 0.12 eV/Å. Atoms tagged 0 stayed where the potentials put them, and those tagged 2 moved as one body. The undoped stacks' and crystalline oxides' values were calculated beforehand in the DFT code, with the same PAW files. A threshold shift is the vacuum step of a blank, which is the same stack with a layer of HfO₂, less this stack's. The blank's layer has as many cations as this one. What HSE06 adds to the blank is taken from a blank with eight. No cell was tested for whether bonds still join the silica to the hafnia.", "check_against_measurements": "At this dose the method failed its check. With La, Al and Y, mean shifts from the blank were 0.165 V off, where predicting no shift gives 0.166, though the three came out in the measured order. From the stack with no layer, which wasn't the check's zero, they were 0.05 V off. The measured values were interpolated or scaled from other doses, and the other elements and quantities are unchecked at this one. No measured shift was compared for Ce. No measured shift was compared for Cs.", "limits": "There is no silicon channel, gate metal or fixed charge, and the layer was put at the interface by hand. The potentials have no explicit long-range electrostatics. PET-MAD's energies favour large dipoles more than r²SCAN's do, so it probably exaggerates differences between layers. The slab's free faces can set its gap. The melt's height is fixed by an assumed volume for each oxide, which the added thickness mostly repeats.", "note": "This is one small glass. Its step scatters from glass to glass by 0.6 to 1.2 V, depending on the layer, so only the mean of many is a prediction. A state's shares are as the DFT code divides it among the atoms, and another division would give other shares.", "zero_of_the_shifts": "The blank only adds HfO₂ to HfO₂, which should shift nothing, yet its vacuum step lies 0.21 ± 0.05 V from that of the stack with no layer, for an unknown cause. So the zero of these shifts is unsure by about that much, and those from the blank were mostly more negative than the measured ones.", "threshold_shift_of_all_cells_V": {"mean": -0.886, "standard_error": 0.075, "cells": 119, "mean_from_the_stack_with_no_layer": -0.658}, "r2SCAN": {"vacuum_step_hafnia_less_silica_eV": -0.797, "slab_gap_eV": 1.744, "highest_filled_state_shares": {"Si": 0.0, "O": 0.95, "Hf": 0.05, "Ce": 0.0, "Cs": 0.0}, "lowest_empty_state_shares": {"Si": 0.0, "O": 0.04, "Hf": 0.0, "Ce": 0.96, "Cs": 0.0}, "threshold_shift_V": -0.215, "largest_force_left_eV_per_angstrom": 0.054, "dopants": {"Ce": {"effective_coordination_number": 4.24, "oxygen_bond_angstrom": 2.183, "share_of_its_oxygens_on_Si": 0.44, "share_of_its_oxygens_on_Hf": 0.44}, "Cs": {"effective_coordination_number": 6.93, "oxygen_bond_angstrom": 3.247, "share_of_its_oxygens_on_Si": 0.58, "share_of_its_oxygens_on_Hf": 0.42}}, "Si_O_Si_bridges": 45, "oxygens_on_one_Si": 6, "O_O_bonds": 0}, "structure_from_the_learned_potentials": {"cell_angstrom": [10.5, 10.5, 28.0], "elements": "Si O Si Si Si O O O O Si O O Si O O O O O Si O O Si O O Si Si O Si O Si O O O O Si O O Si O Si O O O Si Si O Si Si Si O Si O O O Si O O O O O O O O Si O O O O O Si O O Hf O Hf O O O O O O Hf O O O Hf Hf O Hf O O Hf Hf Hf O O Hf O Hf O O Hf Hf Hf O Hf O O O Hf O O Hf Hf Hf O O O O O O Hf O O Hf O O O O O O O O O O Hf O O Hf Hf O O O O O O O Ce Cs Ce Cs O O", "tags": "000010011100010000011100110110011101101110000110110000111001101111001000221212122212212122222111211121122122221122122121122111222221111112111111111111111", "positions_angstrom": [[8.664, 9.329, 6.182], [10.185, 8.838, 6.121], [7.684, 6.596, 6.035], [7.259, 2.282, 8.46], [7.785, 8.693, 11.586], [2.057, 10.131, 6.103], [5.978, 1.662, 7.667], [2.611, 5.441, 11.157], [3.843, 7.627, 11.803], [2.76, 2.35, 9.051], [9.453, 3.037, 5.188], [3.985, 9.291, 7.578], [4.941, 5.082, 6.208], [10.33, 10.318, 9.585], [10.035, 4.465, 7.437], [1.264, 8.725, 8.166], [8.048, 9.364, 7.702], [1.68, 3.224, 8.234], [7.469, 8.053, 8.501], [1.784, 9.57, 15.129], [3.543, 7.274, 9.303], [1.264, 0.489, 14.5], [6.226, 5.941, 5.692], [8.746, 0.332, 5.571], [5.21, 4.391, 9.167], [3.782, 6.454, 10.689], [8.416, 2.32, 7.345], [9.205, 0.638, 10.437], [4.092, 3.223, 9.359], [5.539, 1.998, 6.121], [4.389, 0.881, 5.85], [0.165, 5.84, 12.258], [0.24, 7.902, 10.626], [7.991, 1.404, 9.65], [3.386, 0.126, 6.892], [2.174, 1.855, 10.476], [0.442, 4.821, 9.885], [2.026, 5.938, 6.055], [8.557, 10.135, 11.52], [3.671, 9.252, 11.43], [6.684, 3.67, 9.118], [6.88, 1.986, 5.198], [7.811, 8.13, 5.433], [4.512, 8.522, 8.879], [0.859, 4.606, 8.351], [10.083, 1.74, 11.27], [1.141, 1.936, 11.711], [1.22, 8.806, 6.545], [1.103, 4.914, 11.355], [5.057, 5.44, 10.423], [9.922, 4.499, 5.808], [8.8, 5.603, 5.412], [1.813, 5.718, 7.656], [5.887, 7.891, 8.36], [10.293, 7.423, 12.135], [1.186, 3.512, 12.178], [6.47, 8.887, 12.441], [4.932, 5.23, 7.811], [3.539, 5.602, 5.589], [2.209, 9.501, 10.661], [1.596, 1.008, 12.939], [0.9, 5.006, 5.292], [4.71, 9.484, 10.162], [0.926, 9.101, 9.732], [7.769, 8.143, 10.056], [8.683, 7.553, 12.325], [4.967, 3.49, 5.897], [1.839, 7.519, 5.802], [0.37, 8.155, 13.426], [8.409, 1.913, 5.774], [7.998, 6.759, 7.649], [3.024, 1.074, 8.135], [6.244, 5.341, 21.286], [7.356, 3.591, 20.996], [4.46, 0.127, 18.66], [10.077, 0.089, 20.798], [0.655, 3.773, 17.177], [7.687, 1.842, 22.81], [5.914, 3.654, 17.147], [4.878, 1.839, 22.762], [10.076, 3.584, 20.794], [3.58, 0.088, 22.385], [3.168, 3.784, 17.042], [2.108, 0.088, 20.993], [7.358, 0.094, 20.997], [1.956, 8.866, 17.331], [0.993, 1.838, 21.275], [5.993, 5.34, 19.159], [0.994, 8.839, 21.278], [2.436, 8.84, 22.808], [2.435, 1.841, 22.801], [8.832, 3.589, 22.383], [0.994, 5.337, 21.276], [9.788, 3.592, 18.643], [8.652, 1.886, 18.946], [7.531, 8.941, 15.312], [6.245, 8.843, 21.284], [5.733, 0.082, 17.075], [9.834, 7.13, 18.65], [8.363, 3.593, 17.075], [4.828, 0.092, 20.802], [4.544, 7.158, 18.659], [1.966, 5.443, 17.549], [8.832, 0.091, 22.385], [7.689, 5.34, 22.812], [2.015, 2.099, 17.363], [10.13, 1.84, 22.754], [4.879, 5.34, 22.761], [2.106, 7.089, 20.994], [6.242, 1.842, 21.285], [5.932, 7.044, 17.185], [1.72, 1.76, 15.392], [3.581, 7.088, 22.386], [3.578, 3.589, 22.385], [9.728, 0.044, 18.677], [10.075, 7.088, 20.794], [4.878, 8.838, 22.758], [3.124, 7.103, 17.076], [2.435, 5.338, 22.807], [2.866, 0.199, 17.317], [5.932, 8.86, 19.109], [8.834, 7.089, 22.386], [7.688, 8.845, 22.812], [0.683, 1.766, 18.941], [4.57, 3.681, 18.659], [3.438, 5.402, 18.968], [4.827, 7.089, 20.801], [10.13, 5.337, 22.751], [4.827, 3.589, 20.803], [2.107, 3.59, 20.99], [10.13, 8.834, 22.754], [8.7, 5.346, 18.94], [0.746, 8.791, 19.132], [3.425, 8.852, 18.856], [3.481, 1.99, 18.865], [7.167, 8.823, 17.403], [0.728, 5.425, 19.148], [7.356, 7.092, 21.002], [7.17, 1.869, 17.539], [7.226, 5.368, 17.564], [10.12, 0.326, 14.435], [8.633, 8.808, 18.904], [5.97, 1.843, 19.13], [0.615, 7.089, 17.032], [8.433, 7.061, 17.074], [0.167, 9.924, 17.016], [8.247, 0.169, 17.214], [9.788, 8.88, 15.168], [4.024, 3.128, 13.859], [5.751, 9.948, 14.202], [8.991, 3.086, 13.984], [4.012, 10.132, 12.708], [6.361, 1.236, 14.275]]}, "structure_after_r2SCAN": {"cell_angstrom": [10.5, 10.5, 28.0], "elements": "Si O Si Si Si O O O O Si O O Si O O O O O Si O O Si O O Si Si O Si O Si O O O O Si O O Si O Si O O O Si Si O Si Si Si O Si O O O Si O O O O O O O O Si O O O O O Si O O Hf O Hf O O O O O O Hf O O O Hf Hf O Hf O O Hf Hf Hf O O Hf O Hf O O Hf Hf Hf O Hf O O O Hf O O Hf Hf Hf O O O O O O Hf O O Hf O O O O O O O O O O Hf O O Hf Hf O O O O O O O Ce Cs Ce Cs O O", "tags": "000010011100010000011100110110011101101110000110110000111001101111001000221212122212212122222111211121122122221122122121122111222221111112111111111111111", "positions_angstrom": [[8.664, 9.329, 6.182], [10.185, 8.838, 6.121], [7.684, 6.596, 6.035], [7.259, 2.282, 8.46], [7.765, 8.81, 11.552], [2.057, 10.131, 6.103], [5.978, 1.662, 7.667], [2.567, 5.528, 11.141], [3.862, 7.662, 11.785], [2.782, 2.366, 9.029], [9.453, 3.037, 5.188], [3.985, 9.291, 7.578], [4.941, 5.082, 6.208], [10.352, 10.391, 9.516], [10.035, 4.465, 7.437], [1.264, 8.725, 8.166], [8.048, 9.364, 7.702], [1.68, 3.224, 8.234], [7.469, 8.053, 8.501], [1.667, 9.972, 14.998], [3.542, 7.276, 9.283], [1.052, 0.818, 14.341], [6.226, 5.941, 5.692], [8.746, 0.332, 5.571], [5.22, 4.4, 9.166], [3.779, 6.484, 10.676], [8.416, 2.32, 7.345], [9.237, 0.702, 10.385], [4.114, 3.228, 9.328], [5.539, 1.998, 6.121], [4.389, 0.881, 5.85], [0.105, 5.947, 12.229], [0.164, 7.97, 10.585], [7.964, 1.394, 9.632], [3.386, 0.126, 6.892], [2.195, 1.913, 10.45], [0.402, 4.885, 9.859], [2.026, 5.938, 6.055], [8.637, 10.191, 11.478], [3.642, 9.282, 11.393], [6.695, 3.682, 9.112], [6.88, 1.986, 5.198], [7.811, 8.13, 5.433], [4.512, 8.522, 8.879], [0.859, 4.606, 8.351], [10.082, 1.868, 11.147], [1.123, 2.071, 11.627], [1.22, 8.806, 6.545], [1.051, 5.026, 11.325], [5.04, 5.443, 10.43], [9.922, 4.499, 5.808], [8.8, 5.603, 5.412], [1.813, 5.718, 7.656], [5.887, 7.891, 8.36], [10.267, 7.544, 12.119], [1.145, 3.628, 12.13], [6.427, 9.13, 12.313], [4.932, 5.23, 7.811], [3.539, 5.602, 5.589], [2.184, 9.502, 10.632], [1.598, 1.152, 12.831], [0.9, 5.006, 5.292], [4.682, 9.514, 10.133], [0.902, 9.142, 9.706], [7.777, 8.161, 10.056], [8.656, 7.718, 12.389], [4.967, 3.49, 5.897], [1.839, 7.519, 5.802], [0.403, 8.287, 13.365], [8.409, 1.913, 5.774], [7.998, 6.759, 7.649], [3.024, 1.074, 8.135], [5.962, 5.987, 20.943], [7.074, 4.237, 20.653], [4.191, 0.751, 18.331], [9.796, 0.734, 20.455], [0.387, 4.396, 16.846], [7.405, 2.488, 22.467], [5.647, 4.305, 16.784], [4.596, 2.484, 22.419], [9.794, 4.23, 20.451], [3.298, 0.734, 22.042], [2.902, 4.396, 16.685], [1.826, 0.733, 20.65], [7.076, 0.739, 20.653], [1.716, 9.457, 17.038], [0.711, 2.484, 20.932], [5.716, 5.979, 18.803], [0.712, 9.484, 20.935], [2.154, 9.485, 22.465], [2.153, 2.487, 22.458], [8.55, 4.234, 22.04], [0.712, 5.983, 20.933], [9.509, 4.24, 18.306], [8.374, 2.549, 18.602], [7.361, 9.498, 15.048], [5.963, 9.488, 20.941], [5.451, 0.647, 16.724], [9.574, 7.764, 18.335], [8.106, 4.246, 16.728], [4.546, 0.737, 20.459], [4.288, 7.775, 18.327], [1.711, 6.054, 17.218], [8.55, 0.736, 22.042], [7.407, 5.985, 22.469], [1.734, 2.718, 17.066], [9.848, 2.485, 22.411], [4.597, 5.986, 22.418], [1.825, 7.734, 20.651], [5.96, 2.487, 20.942], [5.692, 7.695, 16.853], [1.295, 2.199, 15.159], [3.299, 7.733, 22.043], [3.296, 4.234, 22.042], [9.454, 0.673, 18.335], [9.793, 7.733, 20.451], [4.596, 9.484, 22.415], [2.876, 7.704, 16.765], [2.153, 5.984, 22.464], [2.573, 0.825, 17.062], [5.66, 9.498, 18.786], [8.552, 7.735, 22.043], [7.406, 9.491, 22.468], [0.393, 2.388, 18.599], [4.302, 4.308, 18.314], [3.159, 6.011, 18.641], [4.545, 7.735, 20.458], [9.848, 5.982, 22.408], [4.545, 4.234, 20.46], [1.825, 4.236, 20.646], [9.848, 9.48, 22.411], [8.414, 5.99, 18.605], [0.466, 9.419, 18.814], [3.176, 9.464, 18.548], [3.202, 2.636, 18.547], [6.911, 9.476, 17.124], [0.448, 6.063, 18.801], [7.074, 7.738, 20.658], [6.911, 2.523, 17.19], [6.963, 6.009, 17.219], [9.95, 0.54, 14.106], [8.356, 9.438, 18.597], [5.69, 2.482, 18.761], [0.353, 7.692, 16.694], [8.213, 7.7, 16.731], [-0.166, 10.413, 16.687], [7.959, 0.818, 16.912], [9.584, 9.127, 14.936], [3.954, 3.83, 13.861], [5.708, 10.506, 13.932], [8.961, 3.416, 13.889], [3.922, 10.227, 12.629], [6.219, 1.864, 14.045]]}, "run_times": ["melt and quench of 2 cells with the learned potential PET-MAD, 64 runs (153 atoms): 3,071 to 5,132 s each on 4 vCPUs (AMD EPYC, Intel Xeon).", "r²SCAN relaxation, 125 runs (153 atoms): 310 to 4,930 s each on 16 vCPUs (AMD EPYC, Intel Xeon).", "HSE06 single point, 4 runs (153 atoms): 398 to 984 s each on 16 vCPUs (AMD EPYC, Intel Xeon).", "r²SCAN relaxation, with no result as it passed its time limit: 21,604 s on 16 vCPUs (AMD EPYC)."]}